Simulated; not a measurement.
{"formula": "Ag5Zn2F12", "space_group": "C2/m", "property": "a calculation that gave no result", "of": {"calculation": "a fit to the energies of spin orders", "settings": {"transition": "Néel"}}, "method": {"name": "a fit to the energies of spin orders, for the crystal as relaxed in r²SCAN", "program": "The DFT code for the ground state"}, "notes": ["The remaining notes are on the crystal's structure and ground state.", "r²SCAN can choose the wrong magnetic order, or give one to a crystal that really has none."], "caution": "Some of these results are doubtful; see the notes after them.", "structure": {"cell": {"a": 12.409, "b": 6.036, "c": 7.321, "beta": 104.73}, "sites": [["Ag", "2a", 0, 0, 0], ["Ag", "4i", 0.2925, 0, 0.6526], ["Ag", "4i", 0.3297, 0, 0.1276], ["Zn", "4h", 0, 0.2434, 0.5], ["F", "4i", 0.0391, 0, 0.3457], ["F", "4i", 0.4757, 0, 0.6664], ["F", "8j", 0.1331, 0.2405, 0.0442], ["F", "8j", 0.1634, 0.2683, 0.6477]], "relaxed_in": "r²SCAN", "starting_structure": "a calculated one from the Alexandria database"}, "ground_state": {"method": "r²SCAN", "program": "dft", "energy_above_hull_meV_per_atom": 32, "magnetic_order": "antiferromagnetic", "kind_of_order_is_decided_in_this_method": false}, "notes_on_the_results": {"notes": ["Those differ slightly, which adds to the error of any difference between the runs, and can by itself fail a check.", "The calculation in r²SCAN gave no ordering temperature. The couplings were to be fitted to the energies of collinear orders. 15 runs were made, in cells of up to 38 atoms, of which 7 are left out, for moments that changed their sizes or directions. The k-meshes have 36 to 72 points. That leaves too few to fix the couplings, so there are no values. Spins that turn over or change size with their order don't follow a Heisenberg model.", "The remaining notes are on the crystal's structure and ground state.", "The magnetic order is undecided, since the lowest states are too close to rank with confidence.", "Without a U, the gap in r²SCAN of a compound with moments on an open d shell can be several times too narrow."]}, "run_times": {"this_calculation": ["r²SCAN single point, 8 runs (spin-polarised): from 10 s (19 atoms, 72 k-points) to 34 s (38 atoms, 45 k-points) on 16 vCPUs (AMD EPYC), summing to 3.2 min.", "r²SCAN single point, 7 runs (spin-polarised): from 23 s (19 atoms, 72 k-points) to 90 s (38 atoms, 45 k-points) on 16 vCPUs (AMD EPYC), summing to 6.9 min.", "Together these used 2.7 vCPU-hours."]}}